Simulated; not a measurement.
{"formula": "LaAu4Sn12", "space_group": "Im-3", "property": "relaxed structure and formation energy", "method": {"name": "r²SCAN", "program": "our DFT code", "known_error": "On alloys and other crystals with few anions or none in our tests, it missed measured formation enthalpies by 0.05 eV per atom and volumes by 1.5% on average. Its competing phases and elements may have used any of our builds. Put on one zero, their energies agreed within 0.13 meV per atom in nine of ten, but about one magnetic run in fifty ended in another state."}, "notes": ["A learned potential took the relaxation's first steps, and DFT finished it. No distortion of lower symmetry was looked for, except any that an order of spins or orbitals brings, so the crystal may be unstable against one.", "The values with spin–orbit coupling rest on a further run, with no atom moved. All the others leave it out. In our tests on six compounds, our DFT code and VASP differed by 0.01 eV per atom on average in the coupling's effect on the formation energy.", "The hull is built from a list of measured and predicted phases of these elements, in the same method. Most of those were relaxed by a learned potential and then loosely by DFT, which in a few left the potential's cell as it was.", "In our tests the cohesive energies of 22 transition metals missed by 0.4 eV per atom on average, and a compound carries its elements' errors in proportion.", "The states at the Fermi level are averaged over about 0.1 eV.", "The formation energy is relative to double hcp La, fcc Au and grey Sn.", "Our list of phases has no other structure of this formula, so none was compared.", "r²SCAN puts grey tin, the reference for Sn, about 0.1 eV per atom too far below white tin, the metal (against the real difference in Mehl et al., arXiv:2010.07168). So a metal's formation energy can be about 0.1 eV too high for each Sn atom, as our fit to measured intermetallics also finds, with a wide scatter. That changes its energy above the hull only where elemental Sn is a competing phase."], "values": {"formation_energy_eV_per_atom": -0.209, "energy_above_hull_meV_per_atom": 22, "cohesive_energy_eV_per_atom": 3.55, "band_gap_eV": 0.0, "states_at_fermi_level_per_eV_per_atom": 0.31, "unenhanced_sommerfeld_coefficient_mJ_per_K2_per_mol_of_atoms": 0.73, "density_g_per_cm3": 8.81, "volume_Å3_per_atom": 26.06, "magnetic_order": "none", "formation_energy_with_spin_orbit_eV_per_atom": -0.224, "band_gap_with_spin_orbit_eV": 0.0, "states_at_fermi_level_with_spin_orbit_per_eV_per_atom": 0.32, "dimensions_of_bonding": 3, "is_polar": false, "nearest_neighbours_Å": {"Au–Sn": 2.74, "La–Sn": 3.66}, "neighbours": {"La": "12 Sn at 3.66 Å", "Au": "6 Sn at 2.74 Å [octahedron, angles 83 to 97°]", "Sn": "2 Au at 2.74 Å, 2 Sn at 2.91 and 2.96 Å and 1 La at 3.66 Å [4 more Sn at 3.62 Å]"}, "lowest_mixture_of_other_formulas": [{"formula": "Sn", "share_of_atoms": 0.412}, {"formula": "Au2Sn3", "space_group": "Pnma", "share_of_atoms": 0.294, "formation_energy_eV_per_atom": -0.115, "structure_is_from": "our own calculations"}, {"formula": "LaAu2Sn2", "space_group": "P2_1/m", "share_of_atoms": 0.294, "formation_energy_eV_per_atom": -0.669, "structure_is_from": "our own calculations"}], "energy_above_that_mixture_meV_per_atom": 22}, "structure": {"cell": {"a": 9.604}, "sites": [["La", "2a", 0, 0, 0], ["Au", "8c", 0.25, 0.25, 0.25], ["Sn", "24g", 0, 0.1543, 0.3488]], "relaxed_in": "r²SCAN", "before_relaxation": {"source": "a calculated one from the Alexandria database", "space_group": "Im-3", "cell": {"a": 9.693}, "sites": [["La", "2a", 0, 0, 0], ["Au", "8c", 0.25, 0.25, 0.25], ["Sn", "24g", 0, 0.1543, 0.3479]]}}, "notes_on_the_results": {"notes": ["The relaxed crystal is itself among the listed phases, one from Alexandria.", "No moments survive from a start with parallel spins."]}, "run_times": {"relaxation_and_ground_state": ["The learned potential PET-MAD, first guess at the structure, which DFT may not use (17 atoms): 19 s on 4 vCPUs (Intel Xeon).", "Our DFT code, r²SCAN single point, 4 runs (17 atoms): from 9 s (5×5×5 k-mesh, light settings) to 14 s (6×6×6 k-mesh) on 4 vCPUs, summing to 46 s.", "Our DFT code, r²SCAN relaxation (17 atoms, 5×5×5 k-mesh, 4 steps): 26 s on 4 vCPUs (Intel Xeon Platinum 8488C).", "Our DFT code, r²SCAN single point with band energies (17 atoms, 5×5×5 k-mesh, bands at 35 k-points): 62 s on 4 vCPUs (Intel Xeon Platinum 8175M).", "Our DFT code, r²SCAN single point with density of states (17 atoms, 4×4×4 k-mesh, 8×8×8 k-mesh for the density of states): 22 s on 4 vCPUs (Intel Xeon 6975P-C).", "Our DFT code, r²SCAN+SOC single point with density of states (17 atoms, 4×4×4 k-mesh, 8×8×8 k-mesh for the density of states): 46 s on 16 vCPUs (AMD EPYC).", "Together these used 24 vCPU-minutes."]}}